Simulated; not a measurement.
{"formula": "Ag2HgSiTeS3", "space_group": "Cm", "property": "relaxed structure and formation energy", "method": {"name": "r²SCAN+rVV10", "program": "dft", "known_error": "On compounds with a large volume per atom in our tests, it missed measured formation enthalpies by 0.06 eV per atom and volumes by 1.7% on average. Its competing phases and elements may have used one too. Put on one zero, their energies agreed within 0.13 meV per atom in nine of ten, but about one magnetic run in fifty ended in another state."}, "notes": ["The values with spin–orbit coupling rest on a further run, with no atom moved. All the others leave it out.", "The hull is built from a list of measured and predicted phases of these elements, in the same method. Most of those were relaxed by a learned potential and then loosely by DFT, which in a few left the potential's cell as it was.", "In our tests the cohesive energies of 22 transition metals missed by 0.4 eV per atom on average, and a compound carries its elements' errors in proportion.", "A label such as S1 counts that element's sites, in the structure's order.", "The formation energy is relative to fcc Ag, solid Hg, diamond Si, trigonal Te and orthorhombic S₈.", "Our list of phases has no other structure of this formula, so none was compared.", "r²SCAN+rVV10 puts Cu's and Ag's filled d levels too high, so such a compound's gap is typically 0.6 to 1.1 eV too narrow, and can close."], "caution": "Some of these results are doubtful; see the notes after them.", "values": {"formation_energy_eV_per_atom": -0.32, "energy_above_hull_meV_per_atom": 68, "cohesive_energy_eV_per_atom": 3.27, "band_gap_eV": 0.53, "gap_is_direct": false, "least_direct_gap_eV": 0.75, "density_g_per_cm3": 5.84, "volume_Å3_per_atom": 23.74, "magnetic_order": "none", "formation_energy_with_spin_orbit_eV_per_atom": -0.319, "band_gap_with_spin_orbit_eV": 0.53, "least_direct_gap_with_spin_orbit_eV": 0.73, "dimensions_of_bonding": 3, "is_polar": true, "nearest_neighbours_Å": {"Si–S": 2.12, "Ag–S": 2.51, "Si–Te": 2.53, "Hg–S": 2.62}, "neighbours": {"Ag": "3 S (1 at 2.51, 1 at 2.52 and 1 at 2.57 Å), 1 Te at 2.85 Å and 1 Ag at 3.16 Å [AgS₃Te, with angles of 93 to 129°]", "Hg": "3 S (1 at 2.62 and 2 at 2.66 Å) and 1 Te at 2.72 Å [HgS₃Te tetrahedron, angles 98 to 122°]", "Si": "3 S (1 at 2.12 and 2 at 2.14 Å) and 1 Te at 2.53 Å [SiS₃Te tetrahedron, angles 102 to 114°]", "Te": "1 Si at 2.53 Å, 1 Hg at 2.72 Å and 2 Ag at 2.85 Å", "S1": "1 Si at 2.12 Å, 2 Ag at 2.52 Å and 1 Hg at 2.62 Å", "S2": "1 Si at 2.14 Å, 2 Ag at 2.51 and 2.57 Å and 1 Hg at 2.66 Å"}, "shortest_distances_of_other_pairs_Å": {"Ag–Hg": 3.7, "Ag–Si": 3.88, "Hg–Si": 3.95}, "lowest_mixture_of_other_formulas": [{"formula": "Ag10Si3S11", "space_group": "P-1", "share_of_atoms": 0.6, "formation_energy_eV_per_atom": -0.391, "structure_is_from": "the Materials Project"}, {"formula": "HgTe", "space_group": "F-43m", "share_of_atoms": 0.25, "formation_energy_eV_per_atom": -0.161, "structure_is_from": "the Materials Project"}, {"formula": "SiS2", "space_group": "P2_1/c", "share_of_atoms": 0.15, "formation_energy_eV_per_atom": -0.753, "structure_is_from": "the Materials Project"}], "energy_above_that_mixture_meV_per_atom": 68}, "structure": {"cell": {"a": 8.231, "b": 7.89, "c": 7.065, "beta": 124.13}, "sites": [["Ag", "4b", 0, 0.2003, 0], ["Hg", "2a", 0.4474, 0, 0.4881], ["Si", "2a", 0.9356, 0, 0.4558], ["Te", "2a", 0.3026, 0, 0.7521], ["S", "2a", 0.8252, 0, 0.6646], ["S", "4b", 0.3562, 0.2822, 0.2413]], "relaxed_in": "r²SCAN+rVV10", "before_relaxation": {"source": "a calculated one from the Open Quantum Materials Database", "space_group": "Cm", "cell": {"a": 8.352, "b": 8.169, "c": 7.174, "beta": 124.74}, "sites": [["Ag", "4b", 0, 0.2169, 0], ["Hg", "2a", 0.4974, 0, 0.5011], ["Si", "2a", 0.9566, 0, 0.4509], ["Te", "2a", 0.3273, 0, 0.7387], ["S", "2a", 0.8693, 0, 0.6825], ["S", "4b", 0.3667, 0.2836, 0.2437]]}}, "notes_on_the_results": {"notes": ["DFT reaches this structure both by itself and after a learned potential has taken the relaxation's first steps. No distortion of lower symmetry was looked for, except any that an order of spins or orbitals brings, so the crystal may be unstable against one.", "With a gap as narrow as this crystal's, r²SCAN+rVV10 can put the wrong valley lowest, as it does in Ge.", "Through its 1 Te and 3 S, Ag shares corners with 4 Ag (Ag–S/Te–Ag 78 to 112°), 4 Hg and 4 Si. Through its 1 Te and 3 S, Hg shares corners with 8 Ag and 4 Si. Through its 1 Te and 3 S, Si shares corners with 8 Ag and 4 Hg.", "The SiS₂ in the mixture lies 7 meV per atom below a measured form, which is in space group Ibam (COD 1010272).", "No moments survive from a start with parallel spins.", "The band gap is indirect, from a point near k = (0.76, 0, −0.19) to Γ. The least direct gap lies at Γ. Here k is in the reciprocal axes of the conventional cell."]}, "run_times": {"relaxation_and_ground_state": ["The learned potential PET-MAD, first guess at the structure, which DFT may not use (8 atoms): 13 s on 4 vCPUs (AMD EPYC).", "r²SCAN+rVV10 single point, 6 runs (8 atoms): from 8 s (75 k-points) to 32 s (256 k-points) on 4 vCPUs (AMD EPYC), summing to 1.9 min.", "r²SCAN+rVV10 relaxation, 2 runs (8 atoms, 7 steps): 12 s (100 k-points) and 12 s (60 k-points) on 16 vCPUs (AMD EPYC).", "r²SCAN+rVV10 single point with band energies (8 atoms, 128 k-points, bands at 173 k-points): 12 s on 16 vCPUs (AMD EPYC).", "r²SCAN+rVV10 single point with band energies (8 atoms, 128 k-points, bands at 21 k-points): 12 s on 4 vCPUs (AMD EPYC).", "r²SCAN+rVV10+SOC single point with band energies (8 atoms, 75 k-points, bands at 11 k-points): 13 s on 16 vCPUs (AMD EPYC).", "Together these used 22 vCPU-minutes."]}}